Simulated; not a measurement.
{"formula": "MoCr3Ga2C2", "space_group": "P3m1", "property": "relaxed structure and formation energy", "method": {"name": "r²SCAN", "program": "dft", "known_error": "On magnetic metals in our tests, it missed measured formation enthalpies by 0.08 eV per atom and volumes by 2% on average. Its competing phases and elements may have used any of our builds. Put on one zero, their energies agreed within 0.13 meV per atom in nine of ten, but about one magnetic run in fifty ended in another state."}, "notes": ["A learned potential took the relaxation's first steps, and DFT finished it. No distortion of lower symmetry was looked for, except any that an order of spins or orbitals brings, so the crystal may be unstable against one.", "The hull is built from a list of measured and predicted phases of these elements, in the same method. Most of those were relaxed by a learned potential and then loosely by DFT, which in a few left the potential's cell as it was.", "In our tests the cohesive energies of 22 transition metals missed by 0.4 eV per atom on average, and a compound carries its elements' errors in proportion.", "The states at the Fermi level are averaged over about 0.1 eV.", "A label such as Cr1 counts that element's sites, in the structure's order.", "The formation energy is relative to bcc Mo, antiferromagnetic bcc Cr, α-Ga and graphite.", "Our list of phases has no other structure of this formula, so none was compared.", "r²SCAN puts the magnetic metals Cr, Fe and Co too low in energy beside many of their compounds, so one that has been made can seem unstable, most of all where that element is among its competing phases. In our tests, the formation energies of CoSb, Co₂P, Zr₂Co, HfCo₂, FeGe, FeSi and Cr₃Si lay about 0.1 to 0.2 eV per atom above measured ones, but those of Pt's alloys with Cr or Fe (CrPt₃, FePt, FePt₃ and Fe₃Pt) lay about as far below.", "r²SCAN can give a metal moments that are too large, or that the real one lacks, and can choose the wrong order."], "caution": "Some of these results are doubtful; see the notes after them.", "values": {"formation_energy_eV_per_atom": -0.123, "energy_above_hull_meV_per_atom": 1, "cohesive_energy_eV_per_atom": 4.75, "band_gap_eV": 0.0, "states_at_fermi_level_per_eV_per_atom": 0.24, "unenhanced_sommerfeld_coefficient_mJ_per_K2_per_mol_of_atoms": 0.56, "density_g_per_cm3": 7.02, "volume_Å3_per_atom": 12.29, "magnetic_order": "ferrimagnetic", "kind_of_order_is_decided_in_this_method": false, "net_moment_μB_per_formula_unit": 1.69, "dimensions_of_bonding": 3, "is_polar": true, "nearest_neighbours_Å": {"Cr–C": 2.0, "Mo–C": 2.13, "Cr–Ga": 2.69}, "neighbours": {"Mo": "3 C at 2.13 Å, 3 Ga at 2.75 Å, 3 Cr at 2.84 Å and 6 Mo at 2.99 Å", "Cr1 and Cr2": "3 C at 2.01 Å, 9 Cr at 2.68 to 2.99 Å and 3 Ga at 2.70 to 2.74 Å", "Cr3": "3 C at 2.00 Å, 3 Ga at 2.69 Å, 3 Mo at 2.84 Å and 6 Cr at 2.99 Å", "Ga1": "6 Cr (3 at 2.69 and 3 at 2.70 Å) and 6 Ga at 2.99 Å [anticuboctahedron]", "Ga2": "3 Cr at 2.74 Å, 3 Mo at 2.75 Å and 6 Ga at 2.99 Å [anticuboctahedron]", "C1": "6 Cr at 2.01 Å [CCr₆ octahedron, angles 84 to 96°]", "C2": "3 Cr at 2.00 Å and 3 Mo at 2.13 Å [CCr₃Mo₃ octahedron, angles 87 to 97°]"}, "lowest_mixture_of_other_formulas": [{"formula": "Cr2GaC", "space_group": "P6_3/mmc", "share_of_atoms": 0.5, "formation_energy_eV_per_atom": -0.105, "structure_is_from": "the Materials Project"}, {"formula": "MoC", "space_group": "P-6m2", "share_of_atoms": 0.25, "formation_energy_eV_per_atom": -0.159, "structure_is_from": "the Materials Project"}, {"formula": "CrGa", "space_group": "P4/mmm", "share_of_atoms": 0.25, "formation_energy_eV_per_atom": -0.126, "structure_is_by_analogy": true}], "energy_above_that_mixture_meV_per_atom": 1}, "structure": {"cell": {"a": 2.986, "c": 12.729}, "sites": [["Mo", "1a", 0, 0, 0], ["Cr", "1a", 0, 0, 0.3355], ["Cr", "1b", "1/3", "2/3", 0.4971], ["Cr", "1b", "1/3", "2/3", 0.8227], ["Ga", "1a", 0, 0, 0.6606], ["Ga", "1b", "1/3", "2/3", 0.1684], ["C", "1c", "2/3", "1/3", 0.4165], ["C", "1c", "2/3", "1/3", 0.9022]], "relaxed_in": "r²SCAN", "before_relaxation": {"source": "a calculated one from the Open Quantum Materials Database", "space_group": "P3m1", "cell": {"a": 2.928, "c": 12.674}, "sites": [["Mo", "1a", 0, 0, 0], ["Cr", "1a", 0, 0, 0.3332], ["Cr", "1b", "1/3", "2/3", 0.4948], ["Cr", "1b", "1/3", "2/3", 0.8208], ["Ga", "1a", 0, 0, 0.6573], ["Ga", "1b", "1/3", "2/3", 0.1737], ["C", "1c", "2/3", "1/3", 0.4142], ["C", "1c", "2/3", "1/3", 0.8994]]}}, "notes_on_the_results": {"notes": ["Through its 3 C, Mo shares edges with 3 Cr, and corners with 6 Mo (Mo–C–Mo 89°) and 3 Cr. Through their 3 C, Cr1 and Cr2 each share edges with 3 Cr, and corners with 9 Cr (Cr–C–Cr 96 to 180°). Through its 3 C, Cr3 shares edges with 3 Mo, and corners with 3 Mo and 6 Cr (Cr–C–Cr 97°). That count leaves out Ga.", "The magnetic order is undecided, since the lowest states are too close to rank with confidence.", "It has no gap, as the valence and conduction bands overlap, by at least 0.63 eV."]}, "run_times": {"relaxation_and_ground_state": ["The learned potential PET-OMat, first guess at the structure, which DFT may not use (8 atoms): 7 s on 4 vCPUs (AMD EPYC).", "r²SCAN single point, 18 runs (8 atoms): from 9 s (441 k-points, light settings) to 38 s (972 k-points, spin-polarised) on 4 vCPUs (AMD EPYC), summing to 6.0 min.", "r²SCAN single point, 11 runs (spin-polarised): from 13 s (16 atoms, 338 k-points, light settings) to 35 s (16 atoms, 384 k-points, light settings) on 16 vCPUs, summing to 4.3 min.", "r²SCAN relaxation, 10 runs (spin-polarised): from 13 s (8 atoms, 441 k-points, 7 steps) to 2.8 min (16 atoms, 240 k-points, 13 steps) on 16 vCPUs, summing to 8.2 min.", "r²SCAN single point, 4 runs (16 atoms, spin-polarised, light settings): from 57 s (288 k-points) to 91 s (384 k-points) on 16 vCPUs (AMD EPYC), summing to 4.8 min.", "r²SCAN single point with band energies, 3 runs (8 atoms, 1,156 k-points, spin-polarised): from 14 s (bands at 38 k-points) to 43 s (bands at 871 k-points) on 16 vCPUs (AMD EPYC), summing to 79 s.", "Together these used 5.4 vCPU-hours."]}}